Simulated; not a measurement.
{"formula": "CoRh2", "space_group": "Cm", "property": "magnetocrystalline anisotropy and orbital moments", "method": {"name": "r²SCAN with spin–orbit coupling, in the projected form, by second variation, summed by tetrahedra, without the spins' canting", "program": "dft", "known_error": "On 20 ferromagnetic metals in our tests, given their measured structures and orders, it had the measured easy direction for 16 and the anisotropy constant within a factor of two for 10, but another order can reverse its sign. r²SCAN has no unique form for spins that can tilt. On 60 random magnets with small cells, in the DFT code but with smearing, older PAW data and coarser k-meshes, the spin–orbit part in its multicollinear form, which we trust less, differed from the projected form's by a median of 21%, and had the other sign for 6."}, "notes": ["The anisotropy field is 2K/M, the magnetic hardness is √(K/μ₀M²), and the bound on the energy product is for a coercivity as large as that field.", "The anisotropy is for 0 K, and includes the dipolar energy. We haven't tested the orbital moments against measurements.", "An element's sites are numbered as they come in the structure.", "The remaining notes are on the crystal's structure and ground state.", "r²SCAN puts the magnetic metals Cr, Fe and Co too low in energy beside many of their compounds, so one that has been made can seem unstable, most of all where that element is among its competing phases.", "r²SCAN can give a metal moments that are too large, or that the real one lacks, and can choose the wrong order."], "caution": "The crystal's structure or ground state is in some doubt; see the notes after the results.", "values": {"anisotropy_constant_MJ_per_m3": 0.34, "anisotropy_energy_meV_per_magnetic_atom": 0.082, "easy_axis": "[0.57 0 1]", "hard_axis": "[−0.82 0 1]", "direction_is_clear_of_the_k_point_error": true, "anisotropy_field_T": 0.85, "magnetic_hardness_parameter": 0.66, "bound_on_the_energy_product_kJ_per_m3": 194, "spin_magnetisation_T": 0.99, "orbital_moments_μB": {"spins along [0.57 0 1]": {"Co1": 0.102, "Co2": 0.089, "Rh1": 0.039, "Rh2": 0.024, "Rh3": 0.027, "Rh4": 0.05}, "spins along b": {"Co1": 0.093, "Co2": 0.093, "Rh1": 0.045, "Rh2": 0.025, "Rh3": 0.033, "Rh4": 0.049}}}, "structure": {"cell": {"a": 9.619, "b": 2.666, "c": 6.294, "beta": 104.22}, "sites": [["Co", "2a", 0, 0, 0], ["Co", "2a", 0.3351, 0, 0.678], ["Rh", "2a", 0.053, 0, 0.6241], ["Rh", "2a", 0.3935, 0, 0.2823], ["Rh", "2a", 0.6698, 0, 0.3403], ["Rh", "2a", 0.7261, 0, 0.9471]], "relaxed_in": "r²SCAN", "starting_structure": "a calculated one from the Alexandria database"}, "ground_state": {"method": "r²SCAN", "program": "dft", "energy_above_hull_meV_per_atom": 40, "magnetic_order": "ferromagnetic"}, "notes_on_the_results": {"notes": ["Spin–orbit coupling is added to the collinear state by second variation. In r²SCAN the spin moments within atomic spheres are Co1 2.25, Co2 2.22, Rh1 0.67, Rh2 0.47, Rh3 0.62, Rh4 0.75 μB. The magnetic atoms are taken to be those of Co1 and Co2.", "The easiest direction is [0.57 0 1]. Spins along b cost 0.082 meV per magnetic atom more, and along [−0.82 0 1], the hardest, 0.243. The barrier between the first two is K = 0.335 MJ/m³, to within about 0.103 from the k-points and how they are summed.", "In meV per magnetic atom, the energy along b less that along [0.57 0 1] is made of +0.082 from spin–orbit coupling in second variation with smearing, +0.010 from removing the smearing and −0.011 from the dipolar fields between the atoms (without a sample's shape). Half the change in each element's spin–orbit energy is Co +0.001, Rh +0.076. That splits what two elements cause together equally between them, and would add up to the first part if second order were exact.", "Orbital moments are means over a site's atoms, projected on orthogonalised (Löwdin) atomic orbitals, in second variation, and positive where parallel to the atom's spin.", "The dipolar part is summed over the spin density of the run without spin–orbit coupling. It leaves out each atom's field on itself, taking an atom to be all the points that lie nearest to it. With touching spheres as the atoms, it would be −0.010 meV per magnetic atom, in place of −0.011.", "In its projected form, r²SCAN sees the spin density only along the direction that is being tested, so a tilt of the spins away from that direction has no exchange field. Symmetry lets the spins cant when they lie along some of these directions. The projected form leaves out the energy of that canting, which can exceed the whole anisotropy, and reverse its sign.", "The finest k-mesh has 12,960 points. The directions' energies are summed on it by tetrahedra, which have no smearing but converge more slowly with the k-mesh. The density, the spin and orbital moments and the elements' shares have a Gaussian smearing of 0.1 eV. The PAW data and the cutoff, of 561 eV, are the defaults of the DFT code.", "The remaining notes are on the crystal's structure and ground state.", "The ground state leaves out spin–orbit coupling, which is strong on Rh, and can change or remove the moments, and with them the order and any gap."]}, "run_times": {"this_property": ["r²SCAN single point (6 atoms, 480 k-points, spin-polarised): 33 s on 8 vCPUs (Intel Xeon).", "NumPy and SciPy, dipolar sum over the spin density: 2 s on 8 vCPUs (Intel Xeon).", "r²SCAN single point with force-theorem magnetic anisotropy, continued from the converged state, 2 runs (6 atoms, 480 k-points, spin-polarised): 4.6 min (3,840-point k-mesh for the non-self-consistent bands) and 12 min (12,960-point k-mesh for the non-self-consistent bands) on 8 vCPUs (Intel Xeon).", "Together these used 2.3 vCPU-hours."]}}